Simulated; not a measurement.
{"formula": "TlCu2O2", "space_group": "Imma", "property": "relaxed structure and formation energy", "method": {"name": "r²SCAN", "program": "our DFT code", "known_error": "On oxides and halides in our tests, it missed measured formation enthalpies by 0.07 eV per atom and volumes by 1% on average. Its competing phases and elements may have used one too. Put on one zero, their energies agreed within 0.13 meV per atom in nine of ten, but about one magnetic run in fifty ended in another state."}, "notes": ["A learned potential took the relaxation's first steps, and DFT finished it. No distortion of lower symmetry was looked for, except any that an order of spins or orbitals brings, so the crystal may be unstable against one.", "The values with spin–orbit coupling rest on a further run, with no atom moved and the spins started along c. All the others leave it out. In our tests on six compounds, our DFT code and VASP differed by 0.01 eV per atom on average in the coupling's effect on the formation energy.", "The hull is built from a list of measured and predicted phases of these elements, in the same method. Most of those were relaxed by a learned potential and then loosely by DFT, which in a few left the potential's cell as it was.", "In our tests the cohesive energies of 22 transition metals missed by 0.4 eV per atom on average, and a compound carries its elements' errors in proportion.", "Without spin–orbit coupling, which lowers free atoms of Tl, Pb, Bi and Po, the cohesive energy is too high.", "A label such as Cu1 counts that element's sites, in the structure's order.", "The formation energy is relative to hcp Tl, fcc Cu and O₂ molecules.", "Our list of phases has no other structure of this formula, so none was compared.", "r²SCAN binds monovalent Cu in oxides too weakly against divalent Cu and the metal, by about 0.1 eV for each Cu atom in our test against measurement. So it makes Cu₂O unstable against CuO and Cu, though the real one is stable.", "Its gap is called direct or indirect in the zone of the magnetic cell, which is twice as large as the crystal's primitive cell and folds its bands.", "r²SCAN can choose the wrong magnetic order, or give one to a crystal that really has none."], "caution": "Some of these results are doubtful; see the notes after them.", "structure": {"cell": {"a": 5.498, "b": 6.1, "c": 8.956}, "sites": [["Tl", "4e", 0, 0.25, 0.6059], ["Cu", "4a", 0, 0, 0], ["Cu", "4c", 0.25, 0.25, 0.25], ["O", "8h", 0, 0.0349, 0.2018]], "relaxed_in": "r²SCAN", "before_relaxation": {"source": "a measured one from the Crystallography Open Database", "space_group": "Imma", "cell": {"a": 5.525, "b": 6.052, "c": 8.964}, "sites": [["Tl", "4e", 0, 0.25, 0.609], ["Cu", "4a", 0, 0, 0], ["Cu", "4c", 0.25, 0.25, 0.25], ["O", "8h", 0, 0.036, 0.202]]}}, "values": {"formation_energy_eV_per_atom": -0.673, "energy_above_hull_meV_per_atom": 0, "cohesive_energy_eV_per_atom": 3.78, "band_gap_eV": 0.9, "gap_is_direct": false, "least_direct_gap_eV": 1.06, "density_g_per_cm3": 8.04, "volume_Å3_per_atom": 15.02, "magnetic_order": "antiferromagnetic", "kind_of_order_is_decided_in_this_method": true, "net_moment_μB_per_formula_unit": 0.0, "formation_energy_with_spin_orbit_eV_per_atom": -0.649, "band_gap_with_spin_orbit_eV": 0.87, "dimensions_of_bonding": 3, "is_polar": false, "nearest_neighbours_Å": {"Cu–O": 1.82, "Tl–O": 2.45}, "neighbours": {"Tl": "2 O at 2.45 Å (91° apart) [4 more O at 3.36 Å]", "Cu1": "2 O at 1.82 Å (180° apart)", "Cu2": "4 O at 1.95 Å and 2 Cu at 2.75 Å [CuO₄ square, angles 85 to 95°]", "O": "3 Cu (1 at 1.82 and 2 at 1.95 Å) and 1 Tl at 2.45 Å"}, "shortest_distances_of_other_pairs_Å": {"Tl–Cu": 3.28, "Tl–Tl": 3.59}, "lowest_mixture_of_other_formulas": [{"formula": "CuO", "space_group": "C2/c", "share_of_atoms": 0.6, "formation_energy_eV_per_atom": -0.771, "structure_is_from": "the Materials Project"}, {"formula": "Tl2O", "space_group": "R-3m", "share_of_atoms": 0.3, "formation_energy_eV_per_atom": -0.664, "structure_is_from": "the Materials Project"}, {"formula": "Cu", "share_of_atoms": 0.1}], "energy_above_that_mixture_meV_per_atom": -11}, "measured": ["Measured at an unlisted temperature: a = 5.525 Å, b = 6.052 Å and c = 8.964 Å (Adam et al., Zeitschrift für anorganische und allgemeine Chemie 605, 157, 1991; COD 1534454). The relaxed volume is 0.2% larger. In the measured cell, the relaxed fractional coordinates put every atom within 0.03 Å of its measured place.", "Measured: volume 14.99 Å³/atom (diffraction)."], "notes_on_the_results": {"notes": ["Through its 2 O, Cu1 shares corners with 4 Cu (Cu–O–Cu 107°). Through its 4 O, Cu2 shares edges with 2 Cu, and corners with 4 Cu (Cu–O–Cu 107°). That count leaves out Tl.", "The relaxed crystal is itself among the listed phases, one from the Materials Project, and the Materials Project or the COD lists a sample in its space group.", "A non-collinear magnetic order, of which none was calculated, is likely to be lower.", "Without a U, the gap in r²SCAN of a compound with moments on an open d shell can be several times too narrow."]}, "run_times": {"relaxation_and_ground_state": ["Our DFT code, r²SCAN single point, 7 runs: from 9 s (10 atoms, 128 k-points, light settings) to 24 s (20 atoms, 64 k-points, spin-polarised, light settings) on 4 vCPUs (AMD EPYC), summing to 1.7 min.", "Our DFT code, r²SCAN single point, 9 runs (spin-polarised): from 7 s (10 atoms, 360 k-points) to 27 s (20 atoms, 192 k-points) on 16 vCPUs (AMD EPYC), summing to 1.9 min.", "Our DFT code, r²SCAN relaxation, 2 runs (spin-polarised): 12 s (10 atoms, 128 k-points, 6 steps) and 21 s (20 atoms, 72 k-points, 4 steps) on 16 vCPUs (AMD EPYC).", "Our DFT code, r²SCAN single point with band energies, 3 runs (20 atoms, 192 k-points, spin-polarised): from 28 s (bands at 15 k-points) to 74 s (bands at 151 k-points) on 16 vCPUs (AMD EPYC), summing to 2.3 min.", "Our DFT code, r²SCAN single point with band energies (20 atoms, 45 k-points, bands at 14 k-points, spin-polarised): 37 s on 4 vCPUs (Intel Xeon 6975P-C).", "Our DFT code, r²SCAN+SOC single point with band energies (20 atoms, 45 k-points, bands at 14 k-points): 2.4 min on 16 vCPUs (AMD EPYC).", "Together these used 2.1 vCPU-hours."]}}